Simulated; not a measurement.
{"formula": "CuHgF3", "space_group": "P-1", "property": "magnetic ground state among collinear orders", "method": {"name": "r²SCAN", "program": "dft", "known_error": "On insulators without a U in our tests, it told rightly whether a magnet has a net moment or is an antiferromagnet in 124 of 135, missed measured ordered moments by 0.4 μB on average, and gave an order to 9 of 22 that really have none. Its competing phases and elements may have used any of our builds. Put on one zero, their energies agreed within 0.13 meV per atom in nine of ten, but about one magnetic run in fifty ended in another state."}, "notes": ["The moments are spins alone, and a site's is that within a sphere whose radius is about 0.4 of its atom's shortest bond.", "A label such as Cu1 counts that element's sites, in the structure's order.", "The values with spin–orbit coupling rest on a further run, with no atom moved and the spins started along c. All the others leave it out."], "caution": "Some of these results are doubtful; see the notes after them.", "structure": {"cell": {"a": 4.887, "b": 5.496, "c": 6.191, "alpha": 81.7, "beta": 78.92, "gamma": 76.82}, "sites": [["Cu", "1a", 0, 0, 0], ["Cu", "1b", 0, 0, 0.5], ["Hg", "2i", 0.4966, 0.4301, 0.3141], ["F", "2i", 0.1591, 0.1958, 0.2586], ["F", "2i", 0.1763, 0.1089, 0.7055], ["F", "2i", 0.3023, 0.7171, 0.0128]], "relaxed_in": "r²SCAN", "starting_structure": "a calculated one from the Alexandria database"}, "values": {"magnetic_order": "antiferromagnetic", "kind_of_order_is_decided_in_this_method": true, "net_moment_μB_per_formula_unit": 0.0, "site_moments_μB": {"Cu1": [0.77, -0.77], "Cu2": [0.74, -0.74], "F1": [0.07, -0.07], "F2": [0.12, -0.12], "F3": [0.05, -0.05]}, "with_spin_orbit": {"sizes_of_spin_moments_μB": {"Cu": 0.75}}, "without_it_on_the_same_k_points": {"sizes_of_spin_moments_μB": {"Cu": 0.75}}, "list_of_orders": [{"order": "the ground state's order (spins opposed in none of the Cu1–Cu2 pairs at 3.10 Å, all of the Cu1–Cu1 pairs at 4.89 Å and none at 5.50 Å)", "energy_meV_per_magnetic_atom": -1.5}, {"order": "spins opposed in none of the Cu1–Cu2 pairs at 3.10 Å, none of the Cu1–Cu1 pairs at 4.89 Å and all at 5.50 Å", "energy_meV_per_magnetic_atom": -1.3}, {"order": "spins opposed in half of the Cu1–Cu2 pairs at 3.10 Å, all of the Cu1–Cu1 pairs at 4.89 Å and none at 5.50 Å", "energy_meV_per_magnetic_atom": -1.2}, {"order": "spins opposed in all of the Cu1–Cu2 pairs at 3.10 Å, none of the Cu1–Cu1 pairs at 4.89 Å and all at 5.50 Å", "energy_meV_per_magnetic_atom": -0.2}, {"order": "parallel spins", "energy_meV_per_magnetic_atom": 0}]}, "ground_state": {"method": "r²SCAN", "program": "dft", "energy_above_hull_meV_per_atom": 51}, "notes_on_the_results": {"notes": ["By their coarse meshes of k-points, the list's energies can be several meV off.", "Spins are parallel out to 3.10 Å, and opposed in all of the Cu1–Cu1 pairs at 4.89 Å and in all of the Cu2–Cu2 pairs at 4.89 Å. The spins form alternating (100) layers, 4.7 Å apart.", "This is the lowest state found from 13 collinear starts. The list's distances and energies, per Cu, are from rougher runs with fewer k-points, on the structure relaxed from parallel spins. With the full k-points, and relaxed only where that promised a gain, this state lies 1.5 meV per Cu below parallel spins. Relaxing this order promised next to no gain, so its structure is the one to which the parallel start relaxed. The list leaves out further states, from −1.1 up.", "Without a U, the gap in r²SCAN of a compound with moments on an open d shell can be several times too narrow."]}}